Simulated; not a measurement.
{"formula": "Tl2NiSnO6", "space_group": "C2", "property": "relaxed structure and formation energy", "method": {"name": "r²SCAN+U (U = 2.4 eV on Ni)", "program": "our DFT code", "known_error": "On oxides and halides with a U in our tests, it missed measured formation enthalpies by 0.03 eV per atom and volumes by 1% on average. Its competing phases and elements may have used any of our builds. Put on one zero, their energies agreed within 0.13 meV per atom in nine of ten, but about one magnetic run in fifty ended in another state."}, "notes": ["A learned potential took the relaxation's first steps, and DFT finished it. No distortion of lower symmetry was looked for, except any that an order of spins or orbitals brings, so the crystal may be unstable against one.", "The values with spin–orbit coupling rest on a further run, with no atom moved and the spins started along c. All the others leave it out. In our tests on six compounds, our DFT code and VASP differed by 0.01 eV per atom on average in the coupling's effect on the formation energy.", "The hull is built from a list of measured and predicted phases of these elements, in the same method. Most of those were relaxed by a learned potential and then loosely by DFT, which in a few left the potential's cell as it was.", "The energies of the metals with a U, and of O₂, F₂ and Cl₂, each have a shift that is fitted to measured formation enthalpies.", "A label such as O1 counts that element's sites, in the structure's order.", "The formation energy is relative to hcp Tl, Ni's fitted energy, grey Sn and O₂'s fitted energy.", "Our list of phases has no other structure of this formula, so none was compared.", "Its gap is called direct or indirect in the zone of the magnetic cell, which is twice as large as the crystal's primitive cell and folds its bands.", "In our tests on oxides of divalent Mn or Ni, the gap in r²SCAN with a U was mostly too narrow, by up to 1.8 eV.", "r²SCAN+U can choose the wrong magnetic order, or give one to a crystal that really has none."], "caution": "Some of these results are doubtful; see the notes after them.", "structure": {"cell": {"a": 9.671, "b": 5.601, "c": 5.385, "beta": 122.9}, "sites": [["Tl", "4c", 0.2499, 0, 0.2201], ["Ni", "2a", 0, 0.4874, 0], ["Sn", "2b", 0, 0.987, 0.5], ["O", "4c", 0.0759, 0.2402, 0.8231], ["O", "4c", 0.0764, 0.7378, 0.8302], ["O", "4c", 0.2435, 0.9675, 0.6034]], "relaxed_in": "r²SCAN+U (U = 2.4 eV on Ni)", "before_relaxation": {"source": "a calculated one from the Alexandria database", "space_group": "C2", "cell": {"a": 9.833, "b": 5.667, "c": 5.438, "beta": 122.51}, "sites": [["Tl", "4c", 0.2494, 0, 0.2189], ["Ni", "2a", 0, 0.4806, 0], ["Sn", "2b", 0, 0.9797, 0.5], ["O", "4c", 0.0761, 0.2354, 0.8217], ["O", "4c", 0.0772, 0.7318, 0.8345], ["O", "4c", 0.2418, 0.9485, 0.6011]]}}, "values": {"formation_energy_eV_per_atom": -1.223, "energy_above_hull_meV_per_atom": 52, "band_gap_eV": 0.28, "gap_is_direct": false, "least_direct_gap_eV": 0.29, "density_g_per_cm3": 9.25, "volume_Å3_per_atom": 12.24, "magnetic_order": "antiferromagnetic", "kind_of_order_is_decided_in_this_method": true, "net_moment_μB_per_formula_unit": 0.0, "formation_energy_with_spin_orbit_eV_per_atom": -1.203, "band_gap_with_spin_orbit_eV": 0.29, "dimensions_of_bonding": 3, "is_polar": true, "nearest_neighbours_Å": {"Ni–O": 2.02, "Sn–O": 2.05, "Tl–O": 2.11}, "neighbours": {"Tl": "6 O (5 at 2.11 to 2.36 and 1 at 2.77 Å) [1 more O at 3.12 Å]", "Ni": "6 O (2 at 2.02, 2 at 2.03 and 2 at 2.23 Å) [NiO₆ octahedron, uneven bonds, angles 85 to 95°]", "Sn": "6 O (2 at 2.05, 2 at 2.06 and 2 at 2.11 Å) [SnO₆ octahedron, angles 85 to 95°]", "O1": "1 Ni at 2.03 Å, 1 Sn at 2.05 Å (Ni–O–Sn 145°) and 2 Tl at 2.30 and 2.33 Å", "O2": "1 Ni at 2.02 Å, 1 Sn at 2.06 Å and 2 Tl at 2.27 and 2.36 Å", "O3": "2 Tl at 2.11 and 2.77 Å, 1 Sn at 2.11 Å and 1 Ni at 2.23 Å"}, "shortest_distances_of_other_pairs_Å": {"Tl–Ni": 3.22, "Tl–Sn": 3.27, "Tl–Tl": 3.67, "Ni–Sn": 3.88}, "lowest_mixture_of_other_formulas": [{"formula": "Tl15SnO24", "space_group": "R-3", "share_of_atoms": 0.533, "formation_energy_eV_per_atom": -0.965, "structure_is_by_analogy": true}, {"formula": "SnO2", "space_group": "P4_2/mnm", "share_of_atoms": 0.26, "formation_energy_eV_per_atom": -1.968, "structure_is_from": "the Materials Project"}, {"formula": "NiO", "space_group": "Fm-3m", "share_of_atoms": 0.107, "formation_energy_eV_per_atom": -1.234, "structure_is_from": "the Materials Project"}, {"formula": "Ni7O8", "space_group": "Fm-3m", "share_of_atoms": 0.1, "formation_energy_eV_per_atom": -1.166, "structure_is_from": "our own calculations"}], "energy_above_that_mixture_meV_per_atom": 52}, "notes_on_the_results": {"notes": ["Through its 6 O, Tl shares edges with 2 Tl, 2 Ni and 2 Sn, and corners with 2 Tl (Tl–O–Tl 114°), 2 Ni and 2 Sn. Through its 6 O, Ni shares edges with 4 Tl, and corners with 4 Tl and 6 Sn. Through its 6 O, Sn shares edges with 4 Tl, and corners with 4 Tl and 6 Ni.", "The relaxed crystal is itself among the listed phases, one from Alexandria.", "Occupations of the d shells' natural orbitals, out of 1 for each spin, with U = 2.4 eV on Ni: Ni, majority 1.00 × 3, 0.99 × 2 and minority 1.00, 0.99 × 2, 0.16, 0.11.", "The electrons with a U may settle in several states, and this is the lowest that a search found in this cell.", "Spin–orbit coupling changes the gap by at most a third, and on average narrows the direct gaps by under a third of the least one, so the bands are taken not to be inverted by it."]}, "run_times": {"relaxation_and_ground_state": ["The learned potential PET-OMat, first guess at the structure, which DFT may not use (10 atoms): 16 s on 4 vCPUs (Intel Xeon).", "Our DFT code, r²SCAN+U single point, 6 runs: from 23 s (10 atoms, 72 k-points, spin-polarised) to 53 s (10 atoms, 6×6×6 k-mesh, spin-polarised, light settings) on 4 vCPUs (Intel Xeon), summing to 3.2 min.", "Our DFT code, r²SCAN+U single point, 7 runs (spin-polarised): from 15 s (20 atoms, 108 k-points, light settings) to 67 s (10 atoms, 9×9×9 k-mesh) on 16 vCPUs (Intel Xeon), summing to 4.3 min.", "Our DFT code, r²SCAN+U search for the lowest filling of the orbitals, 2 runs (spin-polarised, light settings): 28 s (10 atoms, 3×3×3 k-mesh) and 33 s (20 atoms, 12 k-points) on 4 vCPUs (Intel Xeon).", "Our DFT code, r²SCAN+U relaxation, 2 runs (spin-polarised): 37 s (10 atoms, 300 k-points, 6 steps) and 1.9 min (20 atoms, 384 k-points, 3 steps) on 16 vCPUs (Intel Xeon).", "Our DFT code, r²SCAN+U single point with band energies, 3 runs (20 atoms, spin-polarised): from 30 s (60 k-points, bands at 13 k-points) to 4.7 min (384 k-points, bands at 274 k-points) on 16 vCPUs (Intel Xeon), summing to 7.2 min.", "Our DFT code, r²SCAN+U+SOC single point with band energies, 2 runs (20 atoms, 60 k-points): 59 s (bands at 13 k-points) and 1.7 min (with a search for the band edges over many further k-points) on 16 vCPUs (Intel Xeon).", "Together these used 4.8 vCPU-hours."]}}